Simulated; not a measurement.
{"material": "A free film of rutile (P4₂/mnm) TiO2 with (101) faces, 3 layers of cations thick, at its crystal's own lattice, bare", "series": ["A free film of rutile (P4₂/mnm) TiO2 with (101) faces, at its crystal's own lattice, bare. What changes is the thickness.", "A free film of a compound in the phase rutile (P4₂/mnm) with (101) faces, 3 layers of cations thick, at its crystal's own lattice, bare. What changes is the compound."], "method": "Plane-wave PAW DFT in VASP 6.6.1, with static nuclei and a 600 eV cutoff, on a neutral periodic film of Ti6O12 with 14 Å of vacuum and a dipole correction. It was cut from the crystal's r²SCAN+rVV10 structure (indexed on a cell of 4.584, 4.584 and 2.951 Å at 90.0°, 90.0° and 90.0°), with a face of 4.584 × 5.451 Å at 90.0°. Energies are on a 2×2 k-mesh that is shifted off Γ. Levels are on a 4×2 one with Γ, which can miss a band's edge, and so are HSE06's energies, as differences from r²SCAN+rVV10's. One-shot HSE06 is HSE06's energy and levels on r²SCAN+rVV10's orbitals, without self-consistency. There is no vibrational energy, substrate or electrode. The learned potential PET-MAD, with an electrostatic term of ours, relaxed 173 arrangements of a face on 1 cut between the layers of cations, with the inside held, and then 10 whole films. It also relaxed 5 starts made from the forms that like films take at another thickness or strain, in a smaller cell or in a like compound. With steps from PET-MAD, r²SCAN+rVV10 relaxed 1 structure. No larger cell was searched, and no other phase unless this film or a like one fell into it. Every atom was free, with no symmetry. The other functionals' values are single points on that structure and on its crystal's. By our own marks, a film keeps its phase if at most a twentieth of its middle layers' bonds break, as few are new, and as vectors they lie within 0.35 Å of the crystal's on average. A bond that moves by over 1.2 Å counts as broken.", "known_errors": ["r²SCAN+rVV10's bare surface energies, as means over Wulff shapes, against 17 measured on oxides, nearly all by calorimetry on powders: 28% off on average (our mark is 25%), and 7 are too large in size; the changes between them are 79% off (mark 50%), and 37 of 49 go the right way. This missed our marks. The measurements disagree too: monoclinic ZrO2 has 3.45 J/m² by its heat of solution (Radha et al., 2009), and 1.93 by that of adsorbing water (Drazin and Castro, 2015).", "r²SCAN+rVV10's shifts of the outer atoms, against 18 from diffraction on TiO2, Al2O3, MgO and ZnO: 64% off on average (our mark is 40%), and 12 are too large in size; 16 of 18 have the right sign. This missed our marks.", "The crystals' ionisation energies in HSE06, one-shot or self-consistent, against 9 from photoemission on oxides and GaN: 7% off on average (our mark is 10%), and 3 are too large in size; the changes between them are 71% off (mark 50%), and 24 of 27 go the right way. This missed our marks.", "A search with twice the effort, from another seed, found a lower form, by over 0.02 J/m², in 0 of 40 bare films that keep their phase. The largest gain was 0.00 J/m², or 0% of their mean surface energy.", "The records give the forms so found, but a film with no such start may have missed as much.", "In PBEsol, Quantum ESPRESSO's energies for each area differ from VASP's by 1.1% on average, in 82 of our bare films.", "On average over the 83 of our bare TiO2 films that had both, one-shot HSE06 differs from self-consistent HSE06 by 1.2% in the energy for each area, -0.04 eV (-0.4%) in the ionisation energy and +0.40 eV (+10.1%) in the gap.", "All these functionals put the anatase, brookite and α-PbO₂-type crystals under rutile, but calorimetry has the first two 27 and 7 meV per cation over it (Ranade et al., 2002), so comparisons of TiO2's phases are biased against rutile."], "thickness_at_the_crystal's_density_nm": 0.74, "r²SCAN+rVV10_phase": "Of the 24 bonds that its middle has as cut, it has broken 0, and it has made 0 new. As vectors they lie 0.15 Å from the crystal's. The coordination there is 6.0. So it keeps its phase.", "energies": {"about": "The film's energy over that of its crystal, for the area of its two faces, so it's their mean.", "surface_energy_J_per_m2": {"r²SCAN+rVV10": 1.595, "r²SCAN": 1.383, "PBEsol": 1.27, "LDA": 1.495, "one-shot HSE06": 1.271, "HSE06": 1.278, "spread_as_percent_of_the_main_value": 20}, "the_compound's_usual_phase": "rutile (P4₂/mnm)", "the_film's_energy_over_that_phase's_crystal_meV_per_cation": {"r²SCAN+rVV10": 829.3, "r²SCAN": 719.1, "PBEsol": 660.5, "LDA": 777.0, "one-shot HSE06": 660.7, "HSE06": 664.4}}, "r²SCAN+rVV10_stress": {"about": "The film's stress beyond its crystal's, as the mean of its two faces. It's positive where a face would shrink, and x is along the cell's first axis.", "surface_stress_N_per_m": {"xx": 0.7, "yy": 0.69, "xy": -0.04}}, "levels_eV": {"the_top's_vacuum_over_the_bottom's": {"r²SCAN+rVV10": 0.0, "r²SCAN": 0.0, "PBEsol": 0.0, "LDA": 0.0, "HSE06": 0.0}, "about_the_edges": "Against the vacuum beside each face. The film's own edges are its last filled and first empty levels, wherever in the film they lie. The crystal's edges are those of the bulk, placed by the mean potential at the middle layers' cations, so they leave out surface states and confinement.", "the_film's_own_edges": {"r²SCAN+rVV10": {"top": {"ionisation_energy": 6.79, "electron_affinity": 4.5}, "bottom": {"ionisation_energy": 6.79, "electron_affinity": 4.5}, "gap": 2.29}, "one-shot HSE06": {"top": {"ionisation_energy": 7.49, "electron_affinity": 3.56}, "bottom": {"ionisation_energy": 7.49, "electron_affinity": 3.56}, "gap": 3.93}, "HSE06": {"top": {"ionisation_energy": 7.5, "electron_affinity": 4.01}, "bottom": {"ionisation_energy": 7.5, "electron_affinity": 4.01}, "gap": 3.49}}, "the_crystal's_edges": {"r²SCAN+rVV10": {"top": {"ionisation_energy": 6.88, "electron_affinity": 4.67}, "bottom": {"ionisation_energy": 6.88, "electron_affinity": 4.68}, "gap": 2.2}, "one-shot HSE06": {"top": {"ionisation_energy": 7.56, "electron_affinity": 3.76}, "bottom": {"ionisation_energy": 7.57, "electron_affinity": 3.76}, "gap": 3.81}, "HSE06": {"top": {"ionisation_energy": 7.59, "electron_affinity": 4.22}, "bottom": {"ionisation_energy": 7.6, "electron_affinity": 4.22}, "gap": 3.38}}}, "r²SCAN+rVV10_structure": {"about": "Coordinations are Hoppe's effective ones, with their weighted bond lengths. An anion's charge is Bader's, with its hydrogens'. A face's anions are those down to 1.2 Å under its outer layer of cations.", "space_group_within_0.05_A": "P2_1/c", "its_cut_leaves_two_like_faces": true, "the_crystal": {"coordination": 6.0, "bond_A": 1.954, "bader_charge_e": 2.37, "anions": ["4 O on 3 cations at 1.95 Å, -1.18 e"]}, "layers_of_cations_from_the_top": {"coordination": [4.4, 6.0, 4.4], "bond_A": [1.884, 1.947, 1.884], "bader_charge_e": [2.29, 2.36, 2.29]}, "spacings_between_them_A": [2.403, 2.403], "their_changes_from_the_crystal's_percent": [-3.2, -3.2], "each_face's_anions_and_any_foreign_ones_inside": {"top": ["2 O on 2 cations at 1.85 Å, -1.10 e", "2 O on 3 cations at 2.02 Å, -1.22 e"], "bottom": ["2 O on 2 cations at 1.85 Å, -1.10 e", "2 O on 3 cations at 2.02 Å, -1.22 e"]}, "cell_A": [[4.584, 0.0, 0.0], [0.0, 5.451, 0.0], [0.0, 0.0, 20.3]], "fractional_positions": {"O": "0.2850 0.8311 0.6561; 0.2135 0.3312 0.6559; 0.6938 0.2584 0.5852; 0.8047 0.7585 0.5851; 0.3058 0.5488 0.5350; 0.1934 0.0487 0.5350; 0.8058 0.4679 0.4650; 0.6933 0.9678 0.4649; 0.1945 0.7584 0.4149; 0.3052 0.2585 0.4147; 0.7854 0.1856 0.3440; 0.7145 0.6858 0.3439", "Ti": "0.0354 0.0766 0.6184; 0.4639 0.5770 0.6183; 0.4997 0.2583 0.5000; 0.9996 0.7584 0.5000; 0.9640 0.4397 0.3816; 0.5352 0.9396 0.3816"}}, "run_times": ["a crystal's r²SCAN+rVV10 relaxation in VASP, with steps from PET-MAD, 2 runs (6 atoms): 218 to 370 s each on 8 vCPUs (AMD EPYC, Intel Xeon).", "a search of the faces with the learned potential PET-MAD, 2 runs (18 atoms): 89 to 177 s each on 16 vCPUs (AMD EPYC).", "a film's r²SCAN+rVV10 relaxation in VASP, with steps from PET-MAD (18 atoms): 366 s on 8 vCPUs (Intel Xeon).", "relaxations with the learned potential PET-MAD (18 atoms): 47 s on 8 vCPUs (AMD EPYC).", "a film's single points in VASP, in r²SCAN+rVV10, r²SCAN, PBEsol and the LDA, with Bader's charges by critic2 (18 atoms): 551 s on 8 vCPUs (Intel Xeon).", "a film's one-shot HSE06 single point in VASP, after one in r²SCAN+rVV10 (18 atoms): 199 s on 16 vCPUs (AMD EPYC).", "a film's HSE06 single point in VASP, after one in r²SCAN+rVV10 (18 atoms): 1,515 s on 16 vCPUs (AMD EPYC).", "a crystal's single points in VASP, in r²SCAN+rVV10, r²SCAN, PBEsol and the LDA, with Bader's charges by critic2, 2 runs (6 atoms): 161 to 170 s each on 8 vCPUs (AMD EPYC).", "a crystal's one-shot HSE06 single point in VASP, after one in r²SCAN+rVV10, 2 runs (6 atoms): 209 to 351 s each on 8 vCPUs (AMD EPYC).", "a crystal's HSE06 single point in VASP, after one in r²SCAN+rVV10 (6 atoms): 2,402 s on 16 vCPUs (AMD EPYC).", "a crystal's HSE06 single point in VASP, after one in r²SCAN+rVV10 (6 atoms): 2,179 s on 32 vCPUs (AMD EPYC).", "a crystal's r²SCAN+rVV10 relaxation in VASP, with steps from PET-MAD, 2 runs (12 to 24 atoms): 394 to 976 s each on 16 vCPUs (AMD EPYC, Intel Xeon)."]}